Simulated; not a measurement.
{"formula": "V6O7F5", "space_group": "P1", "property": "magnetocrystalline anisotropy and orbital moments", "method": {"name": "r²SCAN with spin–orbit coupling, by second variation with a local stand-in for r²SCAN's exchange–correlation kernel in the spins' response", "program": "dft", "known_error": "On insulators with first-row d³ or high-spin d⁵ ions in our tests, it missed the measured anisotropy by up to 0.35 meV per magnetic atom."}, "notes": ["The finest k-mesh has 1,536 points, with 112 empty bands and a smearing of 0.1 eV.", "An element's sites are numbered as they come in the structure.", "The remaining notes are on the crystal's structure and ground state.", "In our tests on oxides, the gap in r²SCAN with a U missed measured ones by 0.5 eV on average, and was about as often too wide as too narrow.", "r²SCAN+U can choose the wrong magnetic order, or give one to a crystal that really has none."], "caution": "Some of these results are doubtful; see the notes after them.", "values": {"anisotropy_constant_MJ_per_m3": null}, "structure": {"cell": {"a": 4.582, "b": 5.511, "c": 7.658, "alpha": 86.21, "beta": 89.74, "gamma": 89.89}, "sites": [["V", "1a", 0, 0, 0], ["V", "1a", 0.0015, 0.3113, 0.6355], ["V", "1a", 0.0153, 0.6463, 0.3348], ["V", "1a", 0.5121, 0.1497, 0.3182], ["V", "1a", 0.5413, 0.4665, 0.9768], ["V", "1a", 0.5705, 0.8226, 0.6617], ["O", "1a", 0.2262, 0.3584, 0.4113], ["O", "1a", 0.3236, 0.1808, 0.0767], ["O", "1a", 0.7217, 0.1139, 0.5456], ["O", "1a", 0.7361, 0.7808, 0.8938], ["O", "1a", 0.8171, 0.6191, 0.5505], ["O", "1a", 0.8323, 0.9431, 0.2186], ["O", "1a", 0.8343, 0.2766, 0.8796], ["F", "1a", 0.2236, 0.0108, 0.7511], ["F", "1a", 0.2327, 0.682, 0.0945], ["F", "1a", 0.3205, 0.8529, 0.4347], ["F", "1a", 0.3249, 0.5174, 0.749], ["F", "1a", 0.7284, 0.443, 0.2138]], "relaxed_in": "r²SCAN+U (U = 1 eV on V)", "starting_structure": "a calculated one from the Materials Project"}, "ground_state": {"method": "r²SCAN+U", "program": "dft", "energy_above_hull_meV_per_atom": 30, "magnetic_order": "ferromagnetic"}, "notes_on_the_results": {"notes": ["None of the figures below is given as a value, since r²SCAN loses the gap that the crystal has in its ground state.", "Spin–orbit coupling is added to the collinear state by second variation. In r²SCAN the spin moments within atomic spheres are V1 1.14, V2 1.44, V3 1.48, V4 1.54, V5 1.52, V6 1.43, O1 −0.12, O2 −0.07, O3 −0.09, O4 −0.08, O5 −0.10, O6 −0.08, O7 −0.08, F5 0.03 μB. This calculation leaves out the U, so its moments and gap differ from the ground state's. The net spin moment gives μ₀M = 0.66 T.", "The easiest direction comes out as [−0.33 −0.98 1]. Spins along [1 −0.92 −0.32] cost 0.0120 meV per magnetic atom more, and along [1 0.47 0.35], the hardest, 0.0403. The barrier between the first two is K = 0.060 MJ/m³, to within about 0.003 from the k-points and their smearing.", "Orbital moments within atomic spheres, in second variation, with the spins along [−0.33 −0.98 1] and then along [1 −0.92 −0.32], and positive where parallel to the atom's spin: V1 −0.028 and −0.020; V2 −0.030 and −0.022; V3 −0.035 and −0.031; V4 −0.026 and −0.034; V5 −0.027 and −0.037; V6 −0.030 and −0.033 μB."]}, "run_times": {"this_property": ["r²SCAN single point with force-theorem magnetic anisotropy, 2 runs (18 atoms, 192 k-points, spin-polarised): 5.3 min and 7.7 min (1,536-point k-mesh for the non-self-consistent bands) on 16 vCPUs.", "pymatgen, Ewald sums of magnetic dipoles: 1 s on 4 vCPUs (Intel Xeon).", "Together these used 3.5 vCPU-hours."]}}